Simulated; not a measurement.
{"material": "amorphous Ga₀.₇P₀.₃O₁.₈ on Si", "family": "amorphous insulators on silicon, germanium and other cubic channels", "design": {"channel": "Si", "host": "Ga", "guest": "P", "share": 0.3, "nitrogen": 0}, "what": "one periodic stack of amorphous Ga₀.₇P₀.₃O₁.₈ and Si(001), with two interfaces", "formula": "Ga32O99P14Si88", "method": "A stack is periodic, with two abrupt interfaces on Si(001), and has no native oxide, interlayer, hydrogen or fixed charge. The insulator has just enough extra anions to take the electrons of the faces' cut bonds. The insulator was melted and quenched between the faces by the learned potential PET-MAD, with every mass set to 25 u, under restraints that keep the channel whole, its back bonds free of anions, the anions apart and the film unpolarised. Then r²SCAN relaxed it for up to about eight steps at one k-point, with the channel's inner planes held, and lined up the two sides by the potentials at their atoms. The insulator's edges are medians over 6 cells of the glass alone, which PET-MAD quenched and r²SCAN relaxed. They are from PBE0 with 1/ε∞ of exact exchange, in one snapshot of PET-MAD's zero-point and 300 K vibrations. The channel's edges are HSE06's at r²SCAN's lattice, with the valence edge raised as spin–orbit coupling raises r²SCAN's. The code is our DFT code, but for the channel's lattice and spin–orbit shift and the glass's ε∞, which are VASP's.", "check_against_measurements": {"summary": "This method failed its check, against internal photoemission from one group on 12 channels and photoemission from seven groups on silicon. Between channels, a change in the insulator's conduction edge over the channel's valence edge was 0.68 eV off (root mean square), where 0.5 was allowed and predicting no change gives 0.70. A change of insulator was 0.69 eV off for electrons, against 0.64, and 0.87 for holes, against 0.92. Without silica, both were about twice as far off as predicting no change. Against internal photoemission, the conduction edges of insulators other than silica lay 0.5 eV too low on silicon, on average, and 0.5 eV too high on germanium. Barriers for holes were 0.7 eV too high on average, and Al₂O₃'s and HfO₂'s on silicon 0.9 to 2.3 eV too high. Nine of the alloy channels weren't compared, SiGe among them. The channel's gap, which the barrier for electrons subtracts, is unchecked, as are the density, the permittivity and the bonds.", "properties": {}}, "caveats": ["The potential feels no long-range field, and it sets where the ions near the interface end up, and so the interface's dipole. Melting eight pairs again in r²SCAN moved their mean barriers by up to 0.7 eV, and the standard errors leave that out.", "A stack has a gap if r²SCAN gives it over 0.3 eV at its one k-point. The others are averaged in, and the mean is unsound if they are the majority.", "By our own rule, a cell is partly crystallised if its cations' strongest Bragg peak is over half a perfect crystal's. Glassy ones have 0.15 to 0.4 of it, and some lie between.", "The hybrid's gaps of these glasses can miss those of real films by about 2 eV either way. Silica's is 9.9 eV against a measured 8.9 (Afanas'ev and Stesmans, 2000)."], "this_stack": {"electron_barrier_ev": null, "hole_barrier_ev": null, "r2scan_gap_at_one_k_point_ev": 0.062}, "mean_of_all_stacks": {"electron_barrier_ev": null, "hole_barrier_ev": null, "percent_with_a_gap": 30.0}, "partly_crystallised": false, "strongest_bragg_peak_of_the_cations": 0.157, "mean_atom_of_the_channel_faces": {"bonds_to_insulator_anions": 2.0, "bonds_to_insulator_cations": 0.0, "bonds_along_the_face": 0.0, "share_with_under_four_bonds": 0.0}, "largest_force_left_ev_angstrom": 0.079, "quench_ps": 14.7, "structure_from_learned_potential": {"lattice_angstrom": [[10.88, 0.0, 0.0], [0.0, 10.88, 0.0], [0.0, 0.0, 32.601]], "sites_fractional": [["Si", 0.0092, 0.0254, 0.4234], ["Si", 0.2361, 0.2138, 0.4222], ["Si", 0.018, 0.5181, 0.4129], ["Si", 0.2265, 0.7304, 0.4141], ["Si", 0.5226, 0.028, 0.4193], ["Si", 0.7347, 0.2352, 0.4149], ["Si", 0.5138, 0.5394, 0.4228], ["Si", 0.7442, 0.7205, 0.4192], ["Si", 0.1339, 0.3665, 0.379], ["Si", 0.3738, 0.1199, 0.3753], ["Si", 0.1166, 0.8823, 0.3787], ["Si", 0.3773, 0.6297, 0.3743], ["Si", 0.6152, 0.3824, 0.38], ["Si", 0.8807, 0.1293, 0.3758], ["Si", 0.6299, 0.8725, 0.3808], ["Si", 0.8707, 0.6177, 0.3726], ["Si", 0.0044, 0.2533, 0.3344], ["Si", 0.2474, 0.9965, 0.3344], ["Si", 0.9986, 0.752, 0.3346], ["Si", 0.2524, 0.4969, 0.3349], ["Si", 0.4973, 0.2528, 0.3353], ["Si", 0.7514, 0.999, 0.3359], ["Si", 0.5042, 0.7558, 0.3347], ["Si", 0.7432, 0.4934, 0.3337], ["Si", 0.125, 0.125, 0.292], ["Si", 0.375, 0.375, 0.292], ["Si", 0.125, 0.625, 0.292], ["Si", 0.375, 0.875, 0.292], ["Si", 0.625, 0.125, 0.292], ["Si", 0.875, 0.375, 0.292], ["Si", 0.625, 0.625, 0.292], ["Si", 0.875, 0.875, 0.292], ["Si", 0.0, 0.0, 0.2503], ["Si", 0.25, 0.25, 0.2503], ["Si", 0.0, 0.5, 0.2503], ["Si", 0.25, 0.75, 0.2503], ["Si", 0.5, 0.0, 0.2503], ["Si", 0.75, 0.25, 0.2503], ["Si", 0.5, 0.5, 0.2503], ["Si", 0.75, 0.75, 0.2503], ["Si", 0.125, 0.375, 0.2086], ["Si", 0.375, 0.125, 0.2086], ["Si", 0.125, 0.875, 0.2086], ["Si", 0.375, 0.625, 0.2086], ["Si", 0.625, 0.375, 0.2086], ["Si", 0.875, 0.125, 0.2086], ["Si", 0.625, 0.875, 0.2086], ["Si", 0.875, 0.625, 0.2086], ["Si", 0.0, 0.25, 0.1669], ["Si", 0.25, 0.0, 0.1669], ["Si", 0.0, 0.75, 0.1669], ["Si", 0.25, 0.5, 0.1669], ["Si", 0.5, 0.25, 0.1669], ["Si", 0.75, 0.0, 0.1669], ["Si", 0.5, 0.75, 0.1669], ["Si", 0.75, 0.5, 0.1669], ["Si", 0.125, 0.125, 0.1251], ["Si", 0.375, 0.375, 0.1251], ["Si", 0.125, 0.625, 0.1251], ["Si", 0.375, 0.875, 0.1251], ["Si", 0.625, 0.125, 0.1251], ["Si", 0.875, 0.375, 0.1251], ["Si", 0.625, 0.625, 0.1251], ["Si", 0.875, 0.875, 0.1251], ["Si", 0.9973, 0.0017, 0.082], ["Si", 0.2508, 0.2473, 0.0815], ["Si", 0.999, 0.5021, 0.0835], ["Si", 0.2524, 0.7484, 0.0838], ["Si", 0.4952, 0.0015, 0.08], ["Si", 0.7554, 0.2439, 0.0846], ["Si", 0.5017, 0.4958, 0.0845], ["Si", 0.7484, 0.7534, 0.0805], ["Si", 0.122, 0.3749, 0.0421], ["Si", 0.3722, 0.1292, 0.0353], ["Si", 0.1269, 0.8749, 0.0433], ["Si", 0.3755, 0.6181, 0.0429], ["Si", 0.6318, 0.37, 0.046], ["Si", 0.8707, 0.1238, 0.038], ["Si", 0.6142, 0.8713, 0.0357], ["Si", 0.8736, 0.6217, 0.0401], ["Si", 0.974, 0.281, 0.0003], ["Si", 0.2543, 0.9778, 0.9969], ["Si", 0.0206, 0.7327, 0.0028], ["Si", 0.2248, 0.5228, 0.0023], ["Si", 0.517, 0.2596, 0.998], ["Si", 0.7068, 0.0339, 0.998], ["Si", 0.5289, 0.6916, 0.9989], ["Si", 0.751, 0.4855, 1.0], ["O", 0.3168, 0.0698, 0.6203], ["O", 0.3531, 0.5192, 0.7457], ["O", 0.5516, 0.9503, 0.628], ["P", 0.6897, 0.923, 0.6277], ["O", 0.2307, 0.3181, 0.5906], ["Ga", 0.5363, 0.5836, 0.6485], ["O", 0.8977, 0.5142, 0.6008], ["Ga", 0.6868, 0.763, 0.702], ["O", 0.3387, 0.836, 0.7615], ["O", 0.6405, 0.4669, 0.6315], ["Ga", 0.3785, 0.7088, 0.5795], ["O", 0.6325, 0.6278, 0.4331], ["Ga", 0.6533, 0.7479, 0.8887], ["O", 0.835, 0.7481, 0.457], ["O", 0.51, 0.4343, 0.8166], ["O", 0.764, 0.2996, 0.6037], ["O", 0.9579, 0.5869, 0.9157], ["Ga", 0.2594, 0.9663, 0.7364], ["O", 0.4883, 0.6565, 0.9517], ["O", 0.2693, 0.2093, 0.9313], ["O", 0.4773, 0.1354, 0.6928], ["O", 0.1252, 0.6303, 0.9938], ["O", 0.7521, 0.9847, 0.9517], ["O", 0.3306, 0.8784, 0.9703], ["Ga", 0.4321, 0.5622, 0.7936], ["P", 0.4239, 0.7973, 0.7964], ["Ga", 0.79, 0.1603, 0.5749], ["Ga", 0.4288, 0.0176, 0.6579], ["Ga", 0.6707, 0.4709, 0.8446], ["Ga", 0.0481, 0.0142, 0.5649], ["O", 0.7971, 0.1916, 0.9263], ["O", 0.7042, 0.7934, 0.6051], ["P", 0.6984, 0.2845, 0.5003], ["P", 0.9997, 0.0562, 0.774], ["O", 0.9528, 0.6279, 0.667], ["O", 0.1739, 0.1234, 0.5459], ["O", 0.1207, 0.1221, 0.4348], ["Ga", 0.2742, 0.1311, 0.8748], ["Ga", 0.7104, 0.7246, 0.7927], ["O", 0.716, 0.1642, 0.5248], ["O", 0.0301, 0.6246, 0.5181], ["O", 0.8727, 0.0127, 0.8876], ["O", 0.3091, 0.3981, 0.6813], ["O", 0.6073, 0.5914, 0.8798], ["O", 0.4488, 0.1793, 0.5453], ["O", 0.9428, 0.5437, 0.7393], ["P", 0.9253, 0.7236, 0.917], ["O", 0.6942, 0.614, 0.5592], ["O", 0.0566, 0.1655, 0.7973], ["O", 0.2554, 0.8186, 0.592], ["Ga", 0.4401, 0.1781, 0.4901], ["P", 0.1408, 0.156, 0.9368], ["O", 0.7038, 0.4702, 0.9498], ["Ga", 0.142, 0.3107, 0.8031], ["P", 0.0554, 0.4975, 0.4998], ["Ga", 0.8801, 0.4544, 0.7838], ["O", 0.3254, 0.9627, 0.8844], ["O", 0.1887, 0.478, 0.4872], ["O", 0.9379, 0.9828, 0.4645], ["O", 0.8347, 0.4131, 0.8708], ["Ga", 0.309, 0.6003, 0.486], ["O", 0.9728, 0.4804, 0.4609], ["Ga", 0.5365, 0.4966, 0.9289], ["Ga", 0.4394, 0.3267, 0.8567], ["O", 0.8828, 0.0933, 0.7512], ["Ga", 0.7355, 0.3384, 0.6579], ["O", 0.0436, 0.2454, 0.955], ["O", 0.6012, 0.357, 0.884], ["O", 0.6401, 0.1221, 0.4222], ["O", 0.7497, 0.8126, 0.7496], ["O", 0.7486, 0.598, 0.6998], ["Ga", 0.7453, 0.4601, 0.5793], ["P", 0.9992, 0.5824, 0.6225], ["O", 0.1045, 0.116, 0.8933], ["O", 0.2014, 0.3445, 0.7491], ["O", 0.5828, 0.1486, 0.7626], ["O", 0.0564, 0.9762, 0.6186], ["O", 0.7363, 0.3956, 0.526], ["O", 0.5322, 0.7059, 0.7791], ["P", 0.7631, 0.0624, 0.9113], ["O", 0.5401, 0.7169, 0.6786], ["Ga", 0.0882, 0.2694, 0.5576], ["Ga", 0.3162, 0.1664, 0.5747], ["O", 0.3106, 0.2498, 0.4629], ["O", 0.2749, 0.6482, 0.5401], ["P", 0.2639, 0.5332, 0.9095], ["O", 0.761, 0.566, 0.8063], ["Ga", 0.7503, 0.3458, 0.9148], ["O", 0.1088, 0.5001, 0.6322], ["O", 0.7404, 0.8295, 0.5303], ["O", 0.3568, 0.6956, 0.8217], ["P", 0.6667, 0.7496, 0.5594], ["Ga", 0.9917, 0.4807, 0.8717], ["Ga", 0.2661, 0.4456, 0.6269], ["O", 0.158, 0.4791, 0.8848], ["O", 0.4308, 0.308, 0.74], ["O", 0.145, 0.0469, 0.9679], ["O", 0.3851, 0.4731, 0.8926], ["O", 0.7364, 0.8122, 0.8409], ["O", 0.4405, 0.1563, 0.8609], ["O", 0.6491, 0.0568, 0.8852], ["O", 0.7783, 0.3269, 0.7816], ["Ga", 0.2075, 0.9337, 0.631], ["P", 0.877, 0.5434, 0.6979], ["O", 0.9718, 0.9514, 0.8047], ["P", 0.4656, 0.1639, 0.7384], ["O", 0.0223, 0.8686, 0.5348], ["O", 0.486, 0.3566, 0.9624], ["O", 0.0244, 0.436, 0.816], ["O", 0.2793, 0.7472, 0.4603], ["Ga", 0.8857, 0.8962, 0.8481], ["O", 0.5254, 0.7678, 0.5577], ["O", 0.7878, 0.7461, 0.9231], ["O", 0.0377, 0.6998, 0.6018], ["O", 0.4414, 0.5216, 0.4657], ["O", 0.9551, 0.1595, 0.5648], ["O", 0.8745, 0.4144, 0.6802], ["O", 0.1166, 0.6279, 0.4202], ["O", 0.7853, 0.2797, 0.4615], ["O", 0.4863, 0.9036, 0.8173], ["O", 0.097, 0.0023, 0.7437], ["O", 0.2649, 0.2822, 0.8398], ["Ga", 0.1232, 0.7349, 0.5534], ["O", 0.6092, 0.1426, 0.9852], ["O", 0.9759, 0.7809, 0.8773], ["O", 0.2958, 0.9282, 0.6818], ["O", 0.4664, 0.0275, 0.465], ["O", 0.6469, 0.6056, 0.0071], ["O", 0.0178, 0.3954, 0.5303], ["O", 0.2684, 0.6735, 0.9078], ["Ga", 0.494, 0.9927, 0.8687], ["Ga", 0.8897, 0.8508, 0.496], ["P", 0.3164, 0.3933, 0.7282], ["O", 0.8696, 0.3784, 0.9867], ["O", 0.3541, 0.0965, 0.7563], ["O", 0.389, 0.572, 0.6179], ["O", 0.7605, 0.0184, 0.6037], ["O", 0.9866, 0.7835, 0.9554], ["O", 0.7044, 0.2228, 0.6934], ["Ga", 0.36, 0.819, 0.9185], ["O", 0.5693, 0.2931, 0.483], ["Ga", 0.7494, 0.204, 0.7459], ["O", 0.7411, 0.8969, 0.6699], ["O", 0.5227, 0.8466, 0.9], ["O", 0.2579, 0.4843, 0.9543]]}, "structure_after_r2scan": {"lattice_angstrom": [[10.88, 0.0, 0.0], [0.0, 10.88, 0.0], [0.0, 0.0, 32.601]], "sites_fractional": [["Si", 0.0141, 0.0259, 0.4223], ["Si", 0.241, 0.2131, 0.4216], ["Si", 0.0221, 0.5171, 0.4127], ["Si", 0.2286, 0.7301, 0.4138], ["Si", 0.5262, 0.0262, 0.4177], ["Si", 0.7358, 0.2355, 0.4138], ["Si", 0.5176, 0.5396, 0.4211], ["Si", 0.7475, 0.7201, 0.4179], ["Si", 0.1376, 0.366, 0.3792], ["Si", 0.3768, 0.1189, 0.3746], ["Si", 0.1191, 0.8818, 0.3786], ["Si", 0.3787, 0.6303, 0.3739], ["Si", 0.6166, 0.3826, 0.3796], ["Si", 0.8829, 0.1296, 0.3757], ["Si", 0.6334, 0.872, 0.3802], ["Si", 0.8736, 0.6157, 0.3723], ["Si", 0.0062, 0.2542, 0.3343], ["Si", 0.2481, 0.9969, 0.3341], ["Si", 1.0, 0.7519, 0.3345], ["Si", 0.2531, 0.4976, 0.3347], ["Si", 0.4985, 0.2531, 0.3349], ["Si", 0.7526, 1.0, 0.3355], ["Si", 0.5055, 0.7562, 0.3344], ["Si", 0.744, 0.4938, 0.3334], ["Si", 0.125, 0.125, 0.292], ["Si", 0.375, 0.375, 0.292], ["Si", 0.125, 0.625, 0.292], ["Si", 0.375, 0.875, 0.292], ["Si", 0.625, 0.125, 0.292], ["Si", 0.875, 0.375, 0.292], ["Si", 0.625, 0.625, 0.292], ["Si", 0.875, 0.875, 0.292], ["Si", 0.0, 0.0, 0.2503], ["Si", 0.25, 0.25, 0.2503], ["Si", 0.0, 0.5, 0.2503], ["Si", 0.25, 0.75, 0.2503], ["Si", 0.5, 0.0, 0.2503], ["Si", 0.75, 0.25, 0.2503], ["Si", 0.5, 0.5, 0.2503], ["Si", 0.75, 0.75, 0.2503], ["Si", 0.125, 0.375, 0.2086], ["Si", 0.375, 0.125, 0.2086], ["Si", 0.125, 0.875, 0.2086], ["Si", 0.375, 0.625, 0.2086], ["Si", 0.625, 0.375, 0.2086], ["Si", 0.875, 0.125, 0.2086], ["Si", 0.625, 0.875, 0.2086], ["Si", 0.875, 0.625, 0.2086], ["Si", 0.0, 0.25, 0.1669], ["Si", 0.25, 0.0, 0.1669], ["Si", 0.0, 0.75, 0.1669], ["Si", 0.25, 0.5, 0.1669], ["Si", 0.5, 0.25, 0.1669], ["Si", 0.75, 0.0, 0.1669], ["Si", 0.5, 0.75, 0.1669], ["Si", 0.75, 0.5, 0.1669], ["Si", 0.125, 0.125, 0.1251], ["Si", 0.375, 0.375, 0.1251], ["Si", 0.125, 0.625, 0.1251], ["Si", 0.375, 0.875, 0.1251], ["Si", 0.625, 0.125, 0.1251], ["Si", 0.875, 0.375, 0.1251], ["Si", 0.625, 0.625, 0.1251], ["Si", 0.875, 0.875, 0.1251], ["Si", 0.996, 0.0038, 0.082], ["Si", 0.2474, 0.2487, 0.0812], ["Si", 0.9977, 0.5029, 0.0834], ["Si", 0.25, 0.7492, 0.0847], ["Si", 0.4939, 0.005, 0.0806], ["Si", 0.7553, 0.2454, 0.0842], ["Si", 0.5, 0.4976, 0.085], ["Si", 0.7468, 0.7563, 0.0806], ["Si", 0.1159, 0.3742, 0.0408], ["Si", 0.3713, 0.1316, 0.0355], ["Si", 0.1277, 0.8776, 0.0441], ["Si", 0.3701, 0.6181, 0.0439], ["Si", 0.6302, 0.3725, 0.0464], ["Si", 0.8693, 0.1242, 0.0367], ["Si", 0.6118, 0.8785, 0.0358], ["Si", 0.8755, 0.6269, 0.0401], ["Si", 0.9702, 0.2782, 0.9975], ["Si", 0.2587, 0.9766, 0.9983], ["Si", 0.0249, 0.7356, 0.0037], ["Si", 0.2216, 0.5226, 0.003], ["Si", 0.5154, 0.2624, 0.9994], ["Si", 0.704, 0.0388, 0.9969], ["Si", 0.5153, 0.7056, 0.001], ["Si", 0.7341, 0.5072, 0.0028], ["O", 0.3311, 0.0602, 0.6187], ["O", 0.3624, 0.5157, 0.7491], ["O", 0.5667, 0.9506, 0.6295], ["P", 0.7043, 0.9225, 0.6279], ["O", 0.2464, 0.3051, 0.5898], ["Ga", 0.5477, 0.5754, 0.6474], ["O", 0.8988, 0.5239, 0.6039], ["Ga", 0.7038, 0.7567, 0.7005], ["O", 0.3518, 0.8302, 0.7615], ["O", 0.6517, 0.4567, 0.6305], ["Ga", 0.3902, 0.7033, 0.5785], ["O", 0.6347, 0.6293, 0.432], ["Ga", 0.6627, 0.7507, 0.8896], ["O", 0.8382, 0.7471, 0.4561], ["O", 0.5198, 0.4282, 0.8201], ["O", 0.7903, 0.2994, 0.602], ["O", 0.9692, 0.5894, 0.9176], ["Ga", 0.2727, 0.9603, 0.7368], ["O", 0.48, 0.666, 0.9527], ["O", 0.2739, 0.204, 0.9328], ["O", 0.4809, 0.143, 0.6904], ["O", 0.1278, 0.6336, 0.9925], ["O", 0.7459, 0.9882, 0.9501], ["O", 0.3396, 0.8781, 0.9723], ["Ga", 0.44, 0.5555, 0.798], ["P", 0.431, 0.7917, 0.798], ["Ga", 0.8056, 0.1581, 0.5734], ["Ga", 0.4403, 0.0164, 0.6578], ["Ga", 0.6793, 0.4707, 0.8513], ["Ga", 0.0619, 0.0058, 0.563], ["O", 0.7973, 0.1923, 0.9219], ["O", 0.7168, 0.7948, 0.6044], ["P", 0.7048, 0.2841, 0.4997], ["P", 0.0103, 0.051, 0.7741], ["O", 0.9951, 0.608, 0.6692], ["O", 0.1881, 0.1135, 0.5442], ["O", 0.1248, 0.1228, 0.4341], ["Ga", 0.283, 0.1265, 0.877], ["Ga", 0.7176, 0.7163, 0.7943], ["O", 0.7276, 0.1643, 0.5242], ["O", 0.0378, 0.6161, 0.5196], ["O", 0.8803, 0.009, 0.8887], ["O", 0.3086, 0.4011, 0.6838], ["O", 0.606, 0.5985, 0.8799], ["O", 0.4618, 0.1669, 0.5436], ["O", 0.9498, 0.5417, 0.741], ["P", 0.9345, 0.7253, 0.9181], ["O", 0.7039, 0.6135, 0.5595], ["O", 0.062, 0.1624, 0.7972], ["O", 0.2676, 0.8115, 0.5921], ["Ga", 0.4471, 0.173, 0.4884], ["P", 0.1456, 0.1488, 0.9372], ["O", 0.6994, 0.4915, 0.9523], ["Ga", 0.1473, 0.3066, 0.806], ["P", 0.0639, 0.4914, 0.4995], ["Ga", 0.8851, 0.4493, 0.7847], ["O", 0.3344, 0.9586, 0.8867], ["O", 0.197, 0.4752, 0.4864], ["O", 0.9458, 0.9825, 0.4643], ["O", 0.8382, 0.4173, 0.8769], ["Ga", 0.3162, 0.5986, 0.4844], ["O", 0.9796, 0.4774, 0.4612], ["Ga", 0.5349, 0.4994, 0.9308], ["Ga", 0.4504, 0.325, 0.8616], ["O", 0.8962, 0.0841, 0.7492], ["Ga", 0.754, 0.3326, 0.656], ["O", 0.0471, 0.2376, 0.9543], ["O", 0.6058, 0.3629, 0.8908], ["O", 0.6416, 0.1228, 0.4223], ["O", 0.7582, 0.7981, 0.7499], ["O", 0.7768, 0.6016, 0.6921], ["Ga", 0.7555, 0.4586, 0.5786], ["P", 0.0151, 0.5765, 0.6213], ["O", 0.1127, 0.109, 0.8934], ["O", 0.2087, 0.342, 0.752], ["O", 0.5958, 0.1466, 0.7585], ["O", 0.071, 0.972, 0.6171], ["O", 0.7421, 0.3959, 0.5254], ["O", 0.5403, 0.6992, 0.7827], ["P", 0.7665, 0.0625, 0.9094], ["O", 0.5568, 0.7074, 0.6783], ["Ga", 0.1036, 0.2603, 0.5557], ["Ga", 0.3301, 0.1565, 0.5731], ["O", 0.3159, 0.2468, 0.4627], ["O", 0.2856, 0.6454, 0.539], ["P", 0.265, 0.5327, 0.9105], ["O", 0.7669, 0.5568, 0.8088], ["Ga", 0.7699, 0.356, 0.9261], ["O", 0.1192, 0.483, 0.6212], ["O", 0.751, 0.828, 0.5299], ["O", 0.3596, 0.6915, 0.8224], ["P", 0.6774, 0.7493, 0.5592], ["Ga", 0.9957, 0.4792, 0.8742], ["Ga", 0.28, 0.4352, 0.6257], ["O", 0.1624, 0.4772, 0.8844], ["O", 0.4377, 0.3061, 0.7404], ["O", 0.1488, 0.0394, 0.9679], ["O", 0.3871, 0.4737, 0.894], ["O", 0.7472, 0.8078, 0.841], ["O", 0.4492, 0.1561, 0.8647], ["O", 0.6601, 0.0492, 0.8799], ["O", 0.7912, 0.3204, 0.7758], ["Ga", 0.221, 0.9276, 0.6303], ["P", 0.899, 0.5369, 0.6975], ["O", 0.9799, 0.9472, 0.8047], ["P", 0.4752, 0.1643, 0.7368], ["O", 0.0324, 0.8612, 0.5334], ["O", 0.4825, 0.3638, 0.9649], ["O", 0.0247, 0.4276, 0.8184], ["O", 0.2826, 0.7462, 0.4601], ["Ga", 0.8949, 0.8951, 0.8489], ["O", 0.5367, 0.7679, 0.5575], ["O", 0.7964, 0.7451, 0.9235], ["O", 0.053, 0.6968, 0.6024], ["O", 0.4474, 0.5186, 0.4645], ["O", 0.9695, 0.1509, 0.5627], ["O", 0.8894, 0.4054, 0.6822], ["O", 0.1174, 0.6293, 0.4208], ["O", 0.7888, 0.2801, 0.4604], ["O", 0.4896, 0.8991, 0.8192], ["O", 0.1116, 0.9974, 0.7452], ["O", 0.2714, 0.2766, 0.8416], ["Ga", 0.1334, 0.7285, 0.5523], ["O", 0.6095, 0.1502, 0.9836], ["O", 0.9847, 0.7804, 0.878], ["O", 0.308, 0.9271, 0.682], ["O", 0.4699, 0.0221, 0.4636], ["O", 0.6354, 0.6223, 0.0095], ["O", 0.0294, 0.3868, 0.5297], ["O", 0.2691, 0.6725, 0.9079], ["Ga", 0.4999, 0.9899, 0.871], ["Ga", 0.898, 0.849, 0.4942], ["P", 0.3218, 0.3926, 0.7304], ["O", 0.8668, 0.3692, 0.9773], ["O", 0.3688, 0.091, 0.7553], ["O", 0.401, 0.5634, 0.6166], ["O", 0.7737, 0.0193, 0.6042], ["O", 0.9921, 0.7889, 0.9562], ["O", 0.7246, 0.208, 0.6885], ["Ga", 0.3734, 0.8092, 0.922], ["O", 0.5744, 0.2914, 0.4838], ["Ga", 0.7642, 0.195, 0.7417], ["O", 0.7571, 0.8931, 0.6698], ["O", 0.5331, 0.8473, 0.9023], ["O", 0.256, 0.4826, 0.9548]]}, "definitions": "The barrier for holes is the channel's valence edge less the insulator's, and that for electrons is the insulator's conduction edge less the channel's. By our own rule, the glass's valence edge passes over one filled level for every 20 anions, which in oxides usually puts it 0.2 to 0.7 eV under the highest, and with nitrogen can put it further. Its conduction edge passes over up to as many empty levels that are spread over fewer than ten atoms.", "notes_on_the_results": {"why_null": "Most of this design's stacks have no gap, so charge can cross their interfaces and pin the line-up. The mean barriers are left null, as are those of each stack with no gap."}, "run_times": ["r²SCAN and HSE06 on the channel's crystal in our DFT code (8 atoms): 26 s on 16 vCPUs (Intel Xeon).", "melt, quench and vibrations of the glass with PET-MAD, 6 runs (112 atoms): 981 to 3,037 s each on 4 vCPUs (AMD EPYC, Intel Xeon).", "r²SCAN relaxation of the glass in our DFT code, 6 runs (112 atoms): 212 to 988 s each on 16 vCPUs (AMD EPYC, Intel Xeon).", "levels of the glass in our DFT code, once with HSE06 and twice with dielectric-dependent PBE0, 6 runs (112 atoms): 324 to 990 s each on 16 vCPUs (AMD EPYC, Intel Xeon).", "melt and quench of the insulator on the channel with PET-MAD, 10 runs (233 atoms): 658 to 1,664 s each on 16 vCPUs (AMD EPYC, Intel Xeon).", "r²SCAN relaxation of the stack in our DFT code, 10 runs (233 atoms): 128 to 502 s each on 16 vCPUs (AMD EPYC, Intel Xeon)."]}